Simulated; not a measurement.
{"formula": "TbAuAl", "space_group": "Pnma", "property": "optical response and colour of a metal", "method": {"name": "r²SCAN", "program": "our DFT code", "known_error": "In our tests on 21 metals, its reflectance near 633 nm missed the measured one by 4 percentage points in the median, but by 19 to 28 in copper, TiN and AuAl₂, and in an earlier test by 38 in VN."}, "notes": ["The spectrum is that of independent particles, without local fields or spin–orbit coupling. The free electrons' damping isn't calculated, but taken as 0.1 eV. The transitions between bands are smeared by 0.1 eV, and their lifetimes, which would smooth peaks and dips, are left out.", "A reflectance is a flat surface's at normal incidence, and the colour is that of its mirror reflection in daylight. They and ε are means over polarisations. The film is free-standing and has that mean ε, and the sunlight is AM1.5G. The sphere is far smaller than the wavelength, and a value for a range is a mean over photon energy.", "r²SCAN puts the filled d bands of Au too high, so any transitions from them begin too low, in a true metal by some tenths of an eV. The 4f electrons of Tb are held in the core, so every transition from or to them is missing.", "The lowest plasmon is taken as the first energy at which ε₁ rises through zero with an ε₂ under 2, or under 5 if that zero is sharp. The strongest peak of energy loss can lie far higher. Over 8 eV ε₁ often grazes zero, so the plasmon can be many eV wide, and another zero could have counted. Its energy hasn't been tested against measurement.", "The remaining notes are on the crystal's structure and ground state.", "Tb is calculated as trivalent, with its 4f electrons held in the core, so their moment and levels are left out. Its PAW file is pslibrary's, regenerated with an added f projector that was set by agreement with VASP.", "The ground state's values with spin–orbit coupling are our DFT code's without it, plus the changes that VASP finds in r²SCAN, since our DFT code can't add it with our PAW files that hold 4f electrons in the core."], "caution": "The crystal's structure or ground state is in some doubt; see the notes after the results.", "values": {"unscreened_plasma_energy_of_free_electrons_eV": 3.52, "least_unscreened_plasma_energy_over_polarisations_eV": 2.75, "polarisation_of_plasmon_and_onset": "along b", "lowest_plasmon_eV": 13.62, "interband_onset_eV": null, "reflectance_percent": {"450 nm": 45, "550 nm": 52, "633 nm": 58, "650 nm": 58}, "permittivity_at_633_nm": {"ε1": -4.2, "ε2": 16}, "interband_ε2": {"0.5 eV": 52, "0.75 eV": 35, "1 eV": 37, "1.25 eV": 30, "1.5 eV": 22, "2 eV": 16, "3 eV": 8.7, "5 eV": 8.4}, "plasmonic_quality_−ε1/ε2_at_633_nm": 0.26, "colour_CIELAB": {"L*": 77, "a*": 3, "b*": 8, "C*": 8}, "sunlight_absorbed_by_an_opaque_piece_percent": 42, "daylight_through_a_10_nm_film_percent": 32, "width_of_hyperbolic_range_eV": 0.0, "absorption_of_a_small_sphere_in_water_um2_per_um3": {"400 to 700 nm": 22, "700 to 1350 nm": 5.6}, "mean_interband_ε2_from_800_to_2500_nm": 33}, "structure": {"cell": {"a": 7.23, "b": 4.453, "c": 7.749}, "sites": [["Tb", "4c", 0.0082, 0.25, 0.1975], ["Au", "4c", 0.2884, 0.25, 0.9059], ["Al", "4c", 0.1729, 0.25, 0.5787]], "relaxed_in": "r²SCAN", "starting_structure": "a calculated one from the Materials Project"}, "ground_state": {"method": "r²SCAN", "program": "our DFT code", "energy_above_hull_meV_per_atom": 0, "magnetic_order_without_4f_moments": "none"}, "notes_on_the_results": {"notes": ["The free electrons' plasma energy is 3.52 eV (2.8 along a, 4.5 along b and 3.1 along c). The plasmon is given for light polarised along b, where the crystal conducts best. That polarisation's ε₁ first rises through zero at 2.26 eV, but with an ε₂ of 7.3 that is too damped to count as a plasmon. The lowest zero that is sharp, or has little loss, is the plasmon at 13.62 eV.", "Up to 8 eV, the mean ε₂ of the transitions between bands has a local peak of 9.4 at 4.5 eV. For light polarised along b, the ε₂ of the transitions between bands is already over 1 at 0.3 eV, the lowest energy that is looked at, so no onset is given. A clear window, in which it stays under 1 just above the plasmon, is looked for only where the plasmon lies under 5 eV.", "At 633 nm, by axis, ε is −8.8 + 14i along a, −3.8 + 9.6i along b and 0.01 + 26i along c. Depending on the polarisation, it reflects 63% along a, 52% along b and 58% along c, a contrast of 12 points by the unrounded values.", "The absorption of a small sphere of it in water has no strong, clear peak between 0.5 and 5 eV, but rises to 55 μm² per μm³ by 5 eV. The sphere's plasmon needs ε₁ near −3.5 and a small ε₂.", "From 2.26 eV to 3.88 eV, ε₁ is negative for one polarisation and positive for another, and that is the widest of several such stretches. But to count as hyperbolic it has to be larger in size than ε₂ in both, and no such range is 0.05 eV wide. Within that stretch it comes nearest at 2.52 eV, where ε is −1.5 + 7.5i along a, 4.0 + 8.2i along b and −8.2 + 15i along c.", "The remaining notes are on the crystal's structure and ground state.", "Only estimates put some other structures of this formula higher, so one may still be lower. They rest partly on a stored DFT result in VASP's r²SCAN, shifted by a fit to the scale of our DFT code's r²SCAN, and partly on a structure that a learned potential relaxed, and DFT didn't."]}, "run_times": {"this_property": ["Our DFT code, r²SCAN single point with independent-particle optics (12 atoms, 224 k-points, 92 empty bands): 48 min on 4 vCPUs (AMD EPYC)."]}}